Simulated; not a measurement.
{"material": "amorphous In₅₉Zn₃₀Ga₁₁ oxide", "family": "amorphous oxide semiconductors", "design": {"base": "In", "second": "Zn", "second_percent": 30, "third": "Ga", "third_percent": 11, "fourth": null, "fourth_percent": 0}, "nominal_atomic_percent": {"Ga": 4.68, "In": 25.11, "O": 57.45, "Zn": 12.77}, "method": "One cell of this glass, which learned potentials quenched from the melt and DFT then relaxed. One cell's values scatter about the glass's. Springs kept the hot anions from pairing. So fast a quench leaves more disorder than a real glass has, and the composition may really crystallise or unmix. VASP then calculated the cells in r²SCAN+rVV10 at one k-point, without spin. A cell counts as relaxed if no force is over 0.15 eV/Å. A learned potential proposes how the ions follow a strain or a field, and directions in which it slides are pinned. That can leave one cell's modulus a fifth too high. The moduli are Voigt's averages, an upper bound. Neighbours are counted within 1.32 times the cation's usual distance to its three nearest anions, and their means are over the cations. The mean bond length averages each kind of bond's median. The formation energy is from the elements' crystals and molecules, whose runs had their own cutoff and k-meshes, with no correction. The electrons' responses are plain r²SCAN's. ε∞ is from our DFT code, by perturbation theory on a 3×3×3 mesh, with the cells as VASP had relaxed them. The ions' part of κ is VASP's, with Born charges from a finite field at one k-point. The spectrum is VASP's, of independent electrons on a 3×3×3 mesh, with the empty bands raised by HSE06's shift. Tauc's line is fitted where α is 30,000 to 200,000 per cm, and no gap is given where it ends well below the cells' lowest transitions. The index is at 633 nm, from our DFT code's ε∞, with that spectrum's dispersion.", "check_against_measurements": {"summary": "Against measurements on dense films and bulk glasses of oxides and oxynitrides, this method's mean error, and its root-mean-square error in a change, were: density 1% low and 5% (45 cases); Young's modulus 18% low and 21% (29 cases); index 1% high and 3% (34 cases); dielectric constant κ 3% low and 37% (76 cases); Tauc gap 13% low and 23% (31 cases, and 1 with no value). Over amorphous materials of all sorts, they were 1% high and 2% for 50 bond lengths, and 1% high and 13% for 53 coordination numbers. No formation energy or thermal conductivity was compared. Those cases had ε∞ from VASP's finite field at one k-point, so the index and κ with our DFT code's ε∞ haven't been compared with measurements.", "properties": {"density": {"bar": "met", "least_change_taken_as_resolved": "12%"}, "Young's modulus": {"bar": "missed, with an error in a change of 21% (23% among films), against a bar of 11% and 64% for predicting no change", "least_change_taken_as_resolved": "26%"}, "refractive index": {"bar": "missed, with an error in a change of 4.1% among films, against a bar of 3.5% and 19% for predicting no change", "least_change_taken_as_resolved": "7%"}, "dielectric constant κ": {"bar": "missed, with an error in a change of 37% (45% among films), against a bar of 15% and 90% for predicting no change", "least_change_taken_as_resolved": "57%"}, "mean bond length": {"bar": "missed, with an error in a change of 2.7% among films, against a bar of 2% and 22% for predicting no change", "least_change_taken_as_resolved": "4%"}, "mean coordination number": {"bar": "missed, with an error in a change of 13% (15% among films), against a bar of 10% and 69% for predicting no change", "least_change_taken_as_resolved": "17%"}}}, "atoms_in_the_cell": {"Ga": 5, "In": 25, "O": 58, "Zn": 13}, "density_g_per_cm3": 6.109, "youngs_modulus_gpa": 82.048, "mean_coordination": 4.93, "mean_bond_length_angstrom": 2.085, "formation_energy_ev_per_atom": -1.7, "static_dielectric_constant": 15.608, "refractive_index": 2.144, "bulk_modulus_gpa": 87.765, "shear_modulus_gpa": 30.519, "electronic_dielectric_constant": 4.292, "hse06_gap_between_levels_at_gamma_ev": 2.274, "failures": [], "structure_from_the_learned_potential": {"cubic_cell_side_angstrom": 11.107, "positions_angstrom": {"Ga": [[6.233, 0.764, 1.093], [0.934, 11.071, 0.484], [4.427, 2.902, 1.643], [10.972, 0.761, 2.914], [5.687, 1.909, 7.288]], "In": [[8.872, 9.331, 3.331], [9.091, 6.06, 6.068], [1.995, 7.344, 10.464], [5.487, 8.726, 1.892], [4.373, 3.203, 4.889], [7.042, 8.786, 6.51], [6.977, 9.794, 9.52], [10.106, 5.302, 10.402], [9.691, 1.903, 0.294], [1.919, 5.582, 6.099], [9.533, 3.615, 3.85], [1.525, 10.246, 8.592], [6.934, 0.734, 4.084], [10.666, 3.405, 7.798], [7.249, 3.635, 1.054], [4.152, 4.167, 9.356], [4.113, 0.712, 10.051], [1.615, 3.317, 2.95], [6.67, 6.124, 3.804], [7.567, 4.414, 8.704], [7.768, 6.941, 0.699], [9.654, 10.386, 6.997], [3.35, 0.155, 2.805], [3.718, 8.506, 4.585], [1.35, 8.495, 2.255]], "O": [[10.191, 1.365, 7.249], [0.544, 1.802, 1.433], [8.33, 8.627, 10.574], [3.682, 6.67, 6.48], [6.102, 2.328, 2.403], [7.716, 10.459, 7.732], [0.165, 4.685, 3.307], [1.485, 3.955, 7.373], [9.809, 6.531, 0.917], [3.561, 9.269, 2.392], [7.849, 10.093, 4.973], [4.986, 0.45, 8.159], [6.075, 10.706, 2.56], [5.874, 4.535, 4.979], [9.186, 3.349, 1.76], [7.917, 5.055, 10.616], [11.062, 10.064, 5.498], [4.931, 9.242, 6.093], [3.684, 6.025, 10.148], [10.557, 8.113, 3.295], [4.287, 3.161, 7.087], [7.286, 2.634, 7.725], [2.215, 0.518, 7.178], [10.219, 3.305, 9.86], [1.957, 7.523, 4.181], [2.229, 11.085, 10.321], [2.705, 8.571, 8.84], [10.424, 0.111, 10.727], [0.769, 9.012, 0.238], [7.428, 8.037, 2.555], [7.54, 1.657, 0.115], [6.95, 6.782, 5.859], [3.407, 2.169, 3.307], [9.314, 5.381, 8.186], [0.545, 1.814, 4.237], [5.687, 10.544, 10.915], [3.101, 2.48, 9.535], [2.747, 4.567, 4.494], [5.258, 3.72, 0.061], [5.714, 5.292, 8.417], [6.512, 5.422, 1.855], [9.131, 8.107, 6.789], [0.401, 6.5, 9.457], [9.374, 0.041, 2.517], [1.266, 10.658, 2.345], [5.428, 1.31, 5.493], [5.925, 8.318, 8.421], [2.224, 6.841, 1.393], [3.34, 4.375, 1.843], [10.783, 9.4, 8.551], [2.953, 10.608, 4.776], [5.691, 7.416, 0.288], [0.177, 6.668, 6.283], [4.796, 7.122, 3.382], [4.198, 1.152, 1.015], [8.771, 5.67, 3.975], [8.38, 2.031, 4.543], [9.639, 3.961, 6.002]], "Zn": [[5.379, 5.681, 6.471], [3.042, 6.02, 3.045], [2.513, 2.363, 7.689], [4.685, 5.635, 0.864], [0.297, 8.223, 5.125], [5.335, 6.935, 9.553], [1.227, 0.405, 5.454], [10.28, 6.22, 2.729], [4.09, 11.023, 6.357], [8.661, 2.182, 6.389], [4.087, 8.226, 7.606], [10.102, 9.266, 10.513], [10.607, 7.459, 8.038]]}}, "structure_relaxed_by_dft": {"cubic_cell_side_angstrom": 11.074, "positions_angstrom": {"Ga": [[6.207, 0.744, 1.103], [0.943, 11.028, 0.495], [4.416, 2.889, 1.638], [10.927, 0.757, 2.916], [5.691, 1.881, 7.286]], "In": [[8.85, 9.309, 3.317], [9.059, 6.052, 6.052], [2.005, 7.323, 10.421], [5.454, 8.7, 1.874], [4.364, 3.184, 4.889], [7.023, 8.772, 6.49], [6.955, 9.804, 9.488], [10.083, 5.29, 10.379], [9.668, 1.888, 0.298], [1.902, 5.583, 6.044], [9.533, 3.601, 3.854], [1.493, 10.233, 8.568], [6.917, 0.742, 4.07], [10.647, 3.404, 7.777], [7.23, 3.62, 1.04], [4.141, 4.149, 9.305], [4.098, 0.714, 10.032], [1.614, 3.299, 2.917], [6.65, 6.1, 3.79], [7.549, 4.41, 8.674], [7.739, 6.922, 0.696], [9.619, 10.357, 6.96], [3.36, 0.135, 2.814], [3.707, 8.443, 4.598], [1.355, 8.458, 2.251]], "O": [[10.207, 1.351, 7.229], [0.555, 1.808, 1.433], [8.289, 8.608, 10.542], [3.668, 6.685, 6.432], [6.093, 2.319, 2.407], [7.689, 10.473, 7.705], [0.186, 4.686, 3.309], [1.494, 3.962, 7.341], [9.781, 6.525, 0.914], [3.525, 9.221, 2.372], [7.829, 10.076, 4.956], [4.991, 0.421, 8.168], [5.992, 10.674, 2.592], [5.866, 4.51, 4.968], [9.165, 3.332, 1.76], [7.896, 5.044, 10.586], [10.997, 10.064, 5.427], [4.938, 9.23, 6.066], [3.668, 6.004, 10.093], [10.531, 8.103, 3.271], [4.288, 3.147, 7.095], [7.291, 2.616, 7.722], [2.214, 0.518, 7.153], [10.185, 3.292, 9.83], [1.939, 7.476, 4.183], [2.234, 11.034, 10.292], [2.674, 8.552, 8.787], [10.403, 0.108, 10.686], [0.772, 8.976, 0.238], [7.395, 8.023, 2.544], [7.52, 1.624, 0.113], [6.933, 6.77, 5.834], [3.395, 2.144, 3.318], [9.282, 5.407, 8.168], [0.512, 1.845, 4.234], [5.657, 10.474, 10.914], [3.072, 2.475, 9.526], [2.751, 4.533, 4.48], [5.252, 3.687, 0.039], [5.703, 5.281, 8.38], [6.491, 5.396, 1.847], [9.103, 8.112, 6.746], [0.414, 6.469, 9.433], [9.31, 0.066, 2.495], [1.251, 10.623, 2.365], [5.414, 1.299, 5.488], [5.932, 8.305, 8.391], [2.234, 6.808, 1.377], [3.313, 4.351, 1.809], [10.736, 9.37, 8.517], [2.928, 10.545, 4.77], [5.662, 7.386, 0.283], [0.16, 6.651, 6.262], [4.779, 7.087, 3.367], [4.176, 1.14, 1.016], [8.748, 5.651, 3.963], [8.364, 2.031, 4.532], [9.61, 3.951, 6.0]], "Zn": [[5.361, 5.679, 6.447], [3.03, 5.985, 3.032], [2.495, 2.356, 7.673], [4.663, 5.627, 0.849], [0.287, 8.217, 5.115], [5.339, 6.912, 9.514], [1.214, 0.427, 5.437], [10.252, 6.207, 2.725], [4.072, 10.989, 6.339], [8.65, 2.155, 6.38], [4.089, 8.231, 7.594], [10.069, 9.224, 10.487], [10.577, 7.431, 8.022]]}}, "run_times": ["r²SCAN response to a field in our DFT code, 4 runs (99 to 101 atoms): 27 to 29 s each on one H100."]}